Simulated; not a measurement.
{"formula": "ZnGaCr4S8", "space_group": "F-43m", "property": "optical response and colour of a metal", "method": {"name": "r²SCAN", "program": "dft", "known_error": "In our tests on 21 metals, its reflectance near 633 nm missed the measured one by 4 percentage points in the median, but by 19 to 28 in copper, TiN and AuAl₂, and in an earlier test by 38 in VN."}, "notes": ["The spectrum is that of independent particles, without local fields or spin–orbit coupling. The free electrons' damping isn't calculated, but taken as 0.1 eV. The transitions between bands are smeared by 0.1 eV, and their lifetimes, which would smooth peaks and dips, are left out.", "A reflectance is a flat surface's at normal incidence, and the colour is that of its mirror reflection in daylight. They and ε are means over polarisations. The film is free-standing and has that mean ε, and the sunlight is AM1.5G. The sphere is far smaller than the wavelength, and a value for a range is a mean over photon energy.", "These are the figures of the magnetic order that is given, and can change much with that order. The plasma energy and colour can be far off if the moments are false.", "The lowest plasmon is taken as the first energy at which ε₁ rises through zero with an ε₂ under 2, or under 5 if that zero is sharp. The strongest peak of energy loss can lie far higher. Over 8 eV ε₁ often grazes zero, so the plasmon can be many eV wide, and another zero could have counted. Its energy hasn't been tested against measurement.", "The remaining notes are on the crystal's structure and ground state.", "Without a U, r²SCAN can turn an insulating sulfide or selenide with moments into a metal, as r²SCAN did GaV₄S₈ in our tests, though most such metals had no gap in HSE06 either.", "r²SCAN can give a metal moments that are too large, or that the real one lacks, and can choose the wrong order."], "values": {"unscreened_plasma_energy_of_free_electrons_eV": 2.3, "lowest_plasmon_eV": 20.26, "interband_onset_eV": null, "reflectance_percent": {"450 nm": 31, "550 nm": 30, "633 nm": 27, "650 nm": 26}, "permittivity_at_633_nm": {"ε1": 9.6, "ε2": 2.2}, "interband_ε2": {"0.5 eV": 2.7, "0.75 eV": 4.0, "1 eV": 1.8, "1.25 eV": 0.38, "1.5 eV": 0.32, "2 eV": 2.2, "3 eV": 6.1, "5 eV": 9.2}, "colour_CIELAB": {"L*": 61, "a*": -2, "b*": -2, "C*": 3}, "sunlight_absorbed_by_an_opaque_piece_percent": 74, "daylight_through_a_10_nm_film_percent": 58, "absorption_of_a_small_sphere_in_water_um2_per_um3": {"400 to 700 nm": 6.7, "700 to 1350 nm": 2.9}, "mean_interband_ε2_from_800_to_2500_nm": 2.0}, "structure": {"cell": {"a": 10.022}, "sites": [["Zn", "4a", 0, 0, 0], ["Ga", "4c", 0.25, 0.25, 0.25], ["Cr", "16e", 0.6268, 0.6268, 0.6268], ["S", "16e", 0.3837, 0.3837, 0.3837], ["S", "16e", 0.866, 0.866, 0.866]], "relaxed_in": "r²SCAN", "starting_structure": "a guess, made by putting other elements into another crystal's structure, and relaxing or resizing it with learned potentials"}, "ground_state": {"method": "r²SCAN", "program": "dft", "energy_above_hull_meV_per_atom": 17, "magnetic_order": "ferromagnetic"}, "notes_on_the_results": {"notes": ["The mean ε₁ first rises through zero at 0.89 eV, but with an ε₂ of 3.8 that is too damped to count as a plasmon. With such a loss a zero counts only if its width is under a fifth of its energy, and this one's width is 0.85 eV. The lowest zero that is sharp, or has little loss, is the plasmon at 20.26 eV.", "Up to 8 eV, the mean ε₂ of the transitions between bands has local peaks of 4.7 at 0.7 eV and 10 at 4.8 eV. It is already over 1 at 0.3 eV, the lowest energy that is looked at, so no onset is given. But it falls under 1 higher up. Counting only energies below 5 eV, it stays there longest from 1.09 eV, and that stretch ends at 1.72 eV. A clear window, in which it stays under 1 just above the plasmon, is looked for only where the plasmon lies under 5 eV.", "Between 0.5 and 5 eV, a small sphere of it in water absorbs with its most prominent peak at 0.78 eV, where its cross-section for each volume is 14 μm² per μm³ and ε is −1.4 + 4.9i. By 5 eV that cross-section has risen further, to 41. The sphere's plasmon needs ε₁ near −3.5 and a small ε₂.", "The remaining notes are on the crystal's structure and ground state.", "The ground state's Fermi level lies about 1.3 eV above a gap of about 0.4 eV, with 1 electron between them for every 14 atoms."]}, "run_times": {"this_property": ["r²SCAN single point with independent-particle optics (14 atoms, 432 k-points, 168 bands, k·p interpolation between the k-points, spin-polarised): 47 s on 16 vCPUs (AMD EPYC)."]}}